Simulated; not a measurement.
{"formula": "Rb3Pa2UAs6", "space_group": "C2/m", "property": "band gap", "method": {"name": "HSE06, without phonons or spin–orbit coupling", "program": "dft", "known_error": "We have no test on such magnets, and in our tests on four magnetic dioxides of actinides HSE06 missed the measured gap by 0.3 eV on average."}, "notes": ["The least direct gap is taken within one spin.", "HSE06's band edges were sought on its k-mesh, at points where the ground state's bands lie at or near their edges, and where its own levels pointed to a narrower gap. So a place that symmetry doesn't fix is usually taken from those bands, and is only rough.", "Spin–orbit coupling, which is left out, splits a partly filled f shell, and may change this gap markedly.", "Coordinates of k are in the reciprocal axes of the conventional cell.", "The remaining notes are on the crystal's structure and ground state.", "Few compounds of Pa have been made, so a missing competing phase is likelier than usual.", "A partly filled 5f shell has several states in r²SCAN, and a calculation can end in one that is up to 0.1 eV per atom above the lowest, with another gap and another ranking of the magnetic orders.", "The ground state's moments on uranium are the spins alone, without the orbital moments that spin–orbit coupling brings. The real moments on uranium, and their order, may be quite different, or they may vanish.", "r²SCAN+rVV10 can choose the wrong magnetic order, or give one to a crystal that really has none."], "caution": "The crystal's structure or ground state is in some doubt; see the notes after the results.", "structure": {"cell": {"a": 7.387, "b": 12.795, "c": 8.244, "beta": 107.38}, "sites": [["Rb", "2a", 0, 0, 0], ["Rb", "4g", 0, 0.3332, 0], ["Pa", "4h", 0, 0.1667, 0.5], ["U", "2d", 0, 0.5, 0.5], ["As", "4i", 0.2285, 0, 0.6809], ["As", "8j", 0.2262, 0.3341, 0.6809]], "relaxed_in": "r²SCAN+rVV10", "starting_structure": "a calculated one from the Alexandria database"}, "values": {"band_gap_eV": 1.12, "gap_type": "between opposite spins", "valence_top_at": "near k = (0.09, 1, 0.29)", "conduction_bottom_at": "zone-boundary point k = (0, 0, 0.5)", "least_direct_gap_eV": 1.43, "least_direct_gap_at": "zone-boundary point k = (0, 1, 0.5)", "band_gap_with_spin_orbit_eV": null}, "ground_state": {"method": "r²SCAN+rVV10", "program": "dft", "energy_above_hull_meV_per_atom": 17, "band_gap_eV": 0.84, "band_gap_with_spin_orbit_eV": 0.76, "magnetic_order": "ferromagnetic", "kind_of_order_is_decided_in_this_method": false}, "notes_on_the_results": {"notes": ["The valence top is in the minority spin, and the conduction bottom in the other.", "HSE06 with spin–orbit coupling isn't set up here for magnets. The change that the coupling makes in r²SCAN+rVV10 would leave a gap of 1.04 eV, but what it does to this partly filled shell there needn't hold in HSE06.", "The remaining notes are on the crystal's structure and ground state.", "The magnetic order is undecided, since the lowest states are too close to rank with confidence. The spins lie 7.4 Å or more apart and hardly couple, so they would be paramagnetic at all but the lowest temperatures."]}, "run_times": {"this_property": ["HSE06 single point with band energies, 2 runs (12 atoms, 3×3×3 k-mesh, spin-polarised): 8.4 min (bands at 9 k-points) and 8.6 min (bands at 10 k-points) on 16 vCPUs (Intel Xeon).", "PBEsol+U single point, 2 runs (12 atoms, 8 k-points, spin-polarised): 46 s each on 4 vCPUs (Intel Xeon).", "PBEsol+U search for the lowest filling of the orbitals (12 atoms, 8 k-points, spin-polarised, light settings): 66 s on 4 vCPUs (Intel Xeon).", "Together these used 4.7 vCPU-hours."]}}